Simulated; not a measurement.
{"formula": "Mg6Pt2Au", "space_group": "P-3m1", "property": "orbital make-up of the electronic states", "method": {"name": "r²SCAN, with Löwdin's projections of the states", "program": "our DFT code", "known_error": "In our tests on 61 crystals, our DFT code and VASP agreed within 0.05 eV on a centre and 1 point on a share nine times in ten, but another choice of orbitals often changes a share by 10 to 60% of itself, and typically moves a centre by 0.1 eV, or by 0.3 for an early metal's d and 0.7 for a metal's p."}, "notes": ["Our DFT code projects the states on free atoms' orbitals, made orthogonal by Löwdin's method, and our own script averages over energy, so counts and shares are approximate.", "A shell's centre is the mean energy of the middle 80% of its filled states, over all its element's atoms, and its marks are the means around their 10% and 90% points. Its count includes its share of the bonds, so a formally empty shell has one too.", "Energies are from the Fermi level, and states are counted down to −12 eV. A shell may have gaps between its marks, so its centre is a mean and needn't be a level. Weight in a distant band can pull a mark far out, and the centre too.", "Densities of states are of both spins, and are converged to about 5%, except beside narrow peaks and in dips. Those at the Fermi level are averaged over about 0.1 eV, so beside a steep edge they take in its tail.", "These states are calculated without spin–orbit coupling, which would split Au 5d and Pt 5d."], "caution": "Some of these results are doubtful; see the notes after them.", "structure": {"cell": {"a": 4.58, "c": 8.922}, "sites": [["Mg", "2c", 0, 0, 0.294], ["Mg", "2d", "1/3", "2/3", 0.0939], ["Mg", "2d", "1/3", "2/3", 0.429], ["Pt", "2d", "1/3", "2/3", 0.7266], ["Au", "1a", 0, 0, 0]], "relaxed_in": "r²SCAN", "starting_structure": "a calculated one from the Alexandria database"}, "values": {"filled_shells": {"Pt 5d": {"electrons_per_atom": 9.5, "centre_eV": -3.22, "lower_mark_eV": -4.2, "upper_mark_eV": -2.3}, "Au 5d": {"electrons_per_atom": 9.8, "centre_eV": -5.22, "lower_mark_eV": -5.7, "upper_mark_eV": -4.2}}, "states_at_the_fermi_level_per_eV_per_atom": 0.32, "mean_states_per_eV_per_atom_in_ranges_from_the_fermi_level": {"−1.5 to 0 eV": 0.33, "−0.3 to 0 eV": 0.32, "0 to 0.3 eV": 0.28, "0 to 1.5 eV": 0.28}, "shares_at_the_fermi_level_percent": {"Pt 5d": 11, "Au 5d": 2, "the rest": 88}, "states_at_the_fermi_level_per_eV_per_atom_of_its_element": {"Pt 5d": 0.15, "Au 5d": 0.044}}, "ground_state": {"method": "r²SCAN", "program": "our DFT code", "energy_above_hull_meV_per_atom": 66, "magnetic_order": "none"}, "notes_on_the_results": {"notes": ["Within 1.5 eV of the Fermi level the density of states, per eV and atom and averaged over about 0.1 eV, is highest (0.39) at −1.30 eV. Within 1.5 eV of the Fermi level it is lowest (0.23) at +0.55 eV.", "The rest of the states lies in shells that aren't named, such as most elements' outer s, or in no orbital, as between the atoms. At the Fermi level it is so large that the named shells are a poor description. Most metals' empty p shells aren't projected on, so their neighbours' counts and shares take in part of that weight."]}, "run_times": {"this_property": ["Our DFT code, r²SCAN single point with density of states (9 atoms, 324 k-points, 2,312-point k-mesh for the density of states): 16 s on 16 vCPUs (AMD EPYC)."]}}